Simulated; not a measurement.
{"formula": "Cu3Ag", "space_group": "P4/nmm", "property": "Raman spectrum", "method": {"name": "harmonic modes at Γ, from force constants by perturbation theory in r²SCAN", "program": "The DFT code, with our own scripts for the modes and their symmetries", "known_error": "In our tests on 8 metals, half of 23 measured Raman lines were met within 2.1%, but three were 13 to 15% off."}, "notes": ["The lines' areas aren't calculated.", "The k-points can move a metal's low modes far: in our tests a denser mesh raised one by half in one metal, and made a large imaginary one real in another.", "Wavevectors q are in the reciprocal axes of the conventional cell."], "caution": "Some of these results are doubtful; see the notes after them.", "structure": {"origin_choice": 2, "cell": {"a": 2.746, "c": 13.712}, "sites": [["Cu", "2c", 0.25, 0.25, 0.0563], ["Cu", "2c", 0.25, 0.25, 0.2809], ["Cu", "2c", 0.25, 0.25, 0.8315], ["Ag", "2c", 0.25, 0.25, 0.5807]], "relaxed_in": "r²SCAN", "starting_structure": "a calculated one from the Open Quantum Materials Database"}, "values": {"lines_allowed_by_symmetry": 8, "strongest_line_cm-1": null, "strongest_line_percent_of_area": null, "strongest_line_efficiency_1e-9_per_cm_per_sr": null, "total_efficiency_1e-9_per_cm_per_sr": null, "lines": [{"frequency_cm-1": 63, "symmetry": "Eg", "kinetic_energy_and_motion": "Cu 50%, Ag 50%"}, {"frequency_cm-1": 92, "symmetry": "A1g", "kinetic_energy_and_motion": "Cu 76%, Ag 24%"}, {"frequency_cm-1": 104, "symmetry": "Eg", "kinetic_energy_and_motion": "Cu 53%, Ag 47%"}, {"frequency_cm-1": 150, "symmetry": "A1g", "kinetic_energy_and_motion": "Ag 64%, Cu 36%"}, {"frequency_cm-1": 170, "symmetry": "Eg", "kinetic_energy_and_motion": "Cu 98%"}, {"frequency_cm-1": 201, "symmetry": "A1g", "kinetic_energy_and_motion": "Cu 89%"}, {"frequency_cm-1": 219, "symmetry": "Eg", "kinetic_energy_and_motion": "Cu 100%"}, {"frequency_cm-1": 244, "symmetry": "A1g", "kinetic_energy_and_motion": "Cu 100%"}], "optical_modes_by_where_symmetry_allows_them": {"Raman": "4A1g + 4Eg", "infrared": "3A2u + 3Eu"}}, "ground_state": {"method": "r²SCAN", "program": "dft", "energy_above_hull_meV_per_atom": 57, "magnetic_order": "none"}, "notes_on_the_results": {"notes": ["In r²SCAN the crystal has no gap, so any laser would be in resonance.", "Its harmonic spectrum, by frozen waves, leaves it unsettled whether any mode is imaginary. The lowest came out at 6i cm⁻¹ at q = (1/8, 0, 1/2).", "The remaining notes are on the crystal's structure and ground state.", "Learned potentials relaxed some other structures of this formula and put them higher, and DFT didn't calculate them, so one may still be lower."]}, "run_times": {"this_property": ["r²SCAN DFPT Γ-point phonons with their ground state (8 atoms, 900 k-points): 12 min on 16 vCPUs (Intel Xeon)."]}}